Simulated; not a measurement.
{"formula": "AgCrSnSe2S2", "space_group": "Imm2", "property": "orbital make-up of the electronic states", "method": {"name": "r²SCAN, with Löwdin's projections of the states", "program": "our DFT code", "known_error": "In our tests on 61 crystals, our DFT code and VASP agreed within 0.05 eV on a centre and 1 point on a share nine times in ten, but another choice of orbitals often changes a share by 10 to 60% of itself, and typically moves a centre by 0.1 eV, or by 0.3 for an early metal's d and 0.7 for a metal's p."}, "notes": ["Our DFT code projects the states on free atoms' orbitals, made orthogonal by Löwdin's method, and our own script averages over energy, so counts and shares are approximate.", "A shell's centre is the mean energy of the middle 80% of its filled states, over all its element's atoms, and its marks are the means around their 10% and 90% points. Its count includes its share of the bonds, so a formally empty shell has one too.", "Energies are from the valence-band top, and states are counted down to −12 eV, or −17 for Cr 3d, Sn 5s, Sn 5p, Se 4p and S 3p. A shell may have gaps between its marks, so its centre is a mean and needn't be a level. Weight in a distant band can pull a mark far out, and the centre too.", "The shares of the highest filled and the lowest empty state are means over any states that are degenerate with them. Those within 0.3 eV can differ, since a flatter band nearby can outweigh that state.", "The rest of the states lies in shells that aren't named, such as most elements' outer s, or in no orbital, as between the atoms. Most metals' empty p shells aren't projected on, so their neighbours' counts and shares take in part of that weight.", "These states are calculated without spin–orbit coupling, which would split Se 4p and Sn 5p.", "The remaining notes are on the crystal's structure and ground state.", "r²SCAN can choose the wrong magnetic order, or give one to a crystal that really has none."], "caution": "The crystal's structure or ground state is in some doubt; see the notes after the results.", "structure": {"cell": {"a": 7.512, "b": 7.753, "c": 10.698}, "sites": [["Ag", "2a", 0, 0, 0], ["Ag", "2b", 0, 0.5, 0.2834], ["Cr", "4c", 0.2411, 0, 0.3981], ["Sn", "4d", 0, 0.2444, 0.6402], ["Se", "4c", 0.2554, 0, 0.1595], ["Se", "4d", 0, 0.2854, 0.8897], ["S", "4c", 0.2367, 0, 0.6271], ["S", "4d", 0, 0.2139, 0.4013]], "relaxed_in": "r²SCAN", "starting_structure": "a calculated one from the Materials Project"}, "values": {"filled_shells": {"Ag 4d": {"electrons_per_atom": 9.8, "centre_eV": -3.41, "lower_mark_eV": -4.6, "upper_mark_eV": -1.5}, "Cr 3d": {"electrons_per_atom": 4.7, "centre_eV": -2.3, "lower_mark_eV": -5.0, "upper_mark_eV": -1.1}, "Sn 5s": {"electrons_per_atom": 1.3, "centre_eV": -7.98, "lower_mark_eV": -13.9, "upper_mark_eV": -4.3}, "Sn 5p": {"electrons_per_atom": 2.0, "centre_eV": null, "lower_mark_eV": null, "upper_mark_eV": -2.1}, "Se 4p": {"electrons_per_atom": 4.6, "centre_eV": -2.82, "lower_mark_eV": -5.4, "upper_mark_eV": -0.6}, "S 3p": {"electrons_per_atom": 4.7, "centre_eV": -3.13, "lower_mark_eV": -5.5, "upper_mark_eV": -1.0}}, "shares_within_0.3_eV_of_the_valence_band_top_percent": {"Se 4p": 58, "S 3p": 16, "Ag 4d": 15, "Cr 3d": 5, "Sn 5p": 1, "the rest": 4}, "shares_within_0.3_eV_of_the_conduction_band_bottom_percent": {"Sn 5s": 25, "Se 4p": 23, "Cr 3d": 20, "S 3p": 17, "Ag 4d": 3, "Sn 5p": 2, "the rest": 9}, "shares_of_the_highest_filled_state_percent": {"Se 4p": 63, "Ag 4d": 14, "S 3p": 13, "Cr 3d": 4, "Sn 5p": 1, "the rest": 3}, "shares_of_the_lowest_empty_state_percent": {"Se 4p": 24, "Sn 5s": 23, "Cr 3d": 21, "S 3p": 12, "Ag 4d": 4, "Sn 5p": 2, "the rest": 13}}, "ground_state": {"method": "r²SCAN", "program": "our DFT code", "energy_above_hull_meV_per_atom": 12, "magnetic_order": "antiferromagnetic"}, "notes_on_the_results": {"notes": ["Part of Sn 5p lies far down, among the s bands, which pull its lower mark down to −13.4 eV, and can pull its centre too, which comes out at −6.09 eV, so neither is given as a value.", "The remaining notes are on the crystal's structure and ground state.", "Without a U, the gap in r²SCAN of a compound with moments on an open d shell can be several times too narrow."]}, "run_times": {"this_property": ["Our DFT code, r²SCAN single point with density of states (28 atoms, 48 k-points, 336-point k-mesh for the density of states, spin-polarised): 3.6 min on 16 vCPUs (AMD EPYC)."]}}